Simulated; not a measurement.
{"formula": "Tm3Pt", "space_group": "Pnma", "property": "magnetic ground state among collinear orders", "method": {"name": "r²SCAN", "program": "our DFT code", "known_error": "On metals with no moment on V to Ni or in an f shell in our tests, it told rightly whether a magnet has a net moment or is an antiferromagnet in 4 of 7, gave moments to 7 of 18 that have no magnetic order, and made weak magnets' moments several times too large. Its competing phases and elements may have used one too. Put on one zero, their energies agreed within 0.13 meV per atom in nine of ten, but about one magnetic run in fifty ended in another state."}, "notes": ["The moments are spins alone, and a site's is that within a sphere whose radius is about 0.4 of its atom's shortest bond.", "A label such as Tm1 counts that element's sites, in the structure's order.", "The values with spin–orbit coupling rest on a further run, with no atom moved and the spins started along c. All the others leave it out. That run, and the one without it on the same k-points, are VASP's in r²SCAN, since our DFT code can't add it with our PAW files that hold 4f electrons in the core. VASP's hold them there too.", "The polarisation is averaged over about 0.1 eV.", "Tm is calculated as trivalent, with its 4f electrons held in the core, so their moment and levels are left out. Its PAW file is pslibrary's, regenerated with an added f projector that was set by agreement with VASP.", "The ground state's values with spin–orbit coupling are our DFT code's without it, plus the changes that VASP finds in r²SCAN, since our DFT code can't add it with our PAW files that hold 4f electrons in the core."], "caution": "Some of these results are doubtful; see the notes after them.", "structure": {"cell": {"a": 6.935, "b": 9.424, "c": 6.354}, "sites": [["Tm", "4c", 0.0266, 0.25, 0.1304], ["Tm", "8d", 0.1767, 0.0616, 0.6814], ["Pt", "4c", 0.3867, 0.25, 0.9515]], "relaxed_in": "r²SCAN", "starting_structure": "a calculated one from the Materials Project"}, "values": {"magnetic_order_without_4f_moments": "ferromagnetic", "kind_of_order_is_decided_in_this_method": false, "net_moment_without_4f_moments_μB_per_formula_unit": 0.4, "magnetisation_without_4f_moments_T": 0.044, "site_moments_without_4f_moments_μB": {"Tm1": 0.04, "Tm2": 0.04}, "spin_polarisation_at_fermi_level_percent_without_4f_moments": 16, "with_spin_orbit": {"net_spin_moment_without_4f_moments_μB_per_formula_unit": 0.4}, "without_it_on_the_same_k_points": {"net_spin_moment_without_4f_moments_μB_per_formula_unit": 0.37}, "list_of_orders": [{"order": "parallel spins", "energy_meV_per_magnetic_atom": 0}, {"order": "no moments", "energy_meV_per_magnetic_atom": 4.6}]}, "ground_state": {"method": "r²SCAN", "program": "our DFT code", "energy_above_hull_meV_per_atom": 8}, "notes_on_the_results": {"notes": ["By their coarse meshes of k-points, the list's energies can be several meV off.", "Its only moments lie outside the 4f shells of Tm. The real crystal's order would be set by the 4f moments, which are left out.", "The magnetic order is undecided, since the lowest states are too close to rank with confidence. One of them has no moments, and the values are for another. DFT often gives a metal weak moments, outside its 4f shells, that the real one lacks, so this one's may not be real. In the real crystal, ordered 4f spins can induce such weak moments, and set their order.", "This is the lowest state found from ten collinear starts. The list's distances and energies, per Tm or Pt atom, are from rougher runs with fewer k-points, on the structure relaxed from parallel spins. With the two compared states relaxed and with the full k-points, the best other state lies 2.9 meV per Tm or Pt atom higher."]}}